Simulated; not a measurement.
{"formula": "Zr3Mn7Fe2", "space_group": "R-3m", "property": "Bader charges", "method": {"name": "r²SCAN, with Bader's analysis of the density", "program": "our DFT code", "known_error": "In our tests on over 100 crystals, our DFT code's and VASP's mean charges of an element differed by 0.01 e in the median, and by about 0.3 e at most, in perchlorates, where our DFT code's match a calculation with all the electrons."}, "notes": ["Sites are numbered by element in the order of the structure's list, and are given only where an element's atoms differ by 0.05 e or more.", "A Bader charge is not an oxidation state: in a salt it's usually smaller, and in an alloy it also counts how the atoms share the space.", "Our own script averages the atoms' charges, and gives any maximum of the density on a bond between two like atoms of a non-metal or metalloid to those atoms.", "Electrons between the atoms, as in an electride, count as an atom's unless the density has a maximum there.", "The remaining notes are on the crystal's structure and ground state.", "r²SCAN puts the magnetic metals Cr, Fe and Co too low in energy beside many of their compounds, so one that has been made can seem unstable, most of all where that element is among its competing phases.", "A non-collinear magnetic order, of which none was calculated, may be lower.", "r²SCAN can give a metal moments that are too large, or that the real one lacks, and can choose the wrong order.", "r²SCAN's large moments on Mn made several metals' volumes over 5% too large in our tests."], "caution": "The crystal's structure or ground state is in some doubt; see the notes after the results.", "structure": {"cell": {"a": 5.072, "c": 24.721}, "sites": [["Zr", "3a", 0, 0, 0], ["Zr", "6c", 0, 0, 0.1431], ["Mn", "3b", 0, 0, 0.5], ["Mn", "18h", 0.1652, 0.8348, 0.2534], ["Fe", "6c", 0, 0, 0.3338]], "relaxed_in": "r²SCAN", "starting_structure": "a calculated one from the Alexandria database"}, "values": {"mean_charges_e": {"Zr": 1.31, "Mn": -0.38, "Fe": -0.64}, "charges_of_unlike_sites_e": {"Zr1": 1.54, "Zr2": 1.19, "Mn1": -0.59, "Mn2": -0.34}, "mean_basin_volumes_Å3": {"Zr": 15.6, "Mn": 15.3, "Fe": 14.8}}, "ground_state": {"method": "r²SCAN", "program": "our DFT code", "energy_above_hull_meV_per_atom": 115, "magnetic_order": "ferrimagnetic"}, "notes_on_the_results": {"notes": ["The remaining notes are on the crystal's structure and ground state.", "In its magnetic order, a distortion strains the crystal by up to 2.9% and shifts atoms by up to 0.07 Å, which is averaged out in the structure that is given."]}, "run_times": {"this_property": ["Our DFT code, r²SCAN single point with Bader charges (12 atoms, 500 k-points, spin-polarised): 62 s on 16 vCPUs (AMD EPYC)."]}}